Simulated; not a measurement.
{"formula": "C10H11N3O5", "space_group": "P-1", "property": "effective masses", "method": {"name": "r²SCAN+rVV10 without spin–orbit coupling or phonons, as the bare bands' conductivity masses, averaged over each edge's carriers at 300 K", "program": "The DFT code and BoltzTraP2 26.3.1"}, "notes": ["A carrier's mass is the harmonic mean over directions.", "The distance to the next band is the least at one k-point, among the states within 0.1 eV of the edge.", "A density-of-states mass gives the effective density of states at 300 K, and can lie under the conductivity mass where a band isn't parabolic.", "Values are capped at 50 mₑ. A heavier mass is only rough, and the interpolation's noise can make it far too light.", "Coordinates of k are in the reciprocal axes of the conventional cell.", "The remaining notes are on the crystal's structure and ground state.", "In a crystal of molecules, the gap in r²SCAN+rVV10 was typically 35 to 45% narrower than by G₀W₀ in our tests."], "caution": "Some of these results are doubtful; see the notes after them.", "values": {"electron_mass_mₑ": 31, "electron_masses_by_direction_mₑ": {"at 2° from [1−10]": 12, "at 10° from c": "over 50", "at 26° from [110]": "over 50"}, "electron_density_of_states_mass_mₑ": 15, "effective_density_of_conduction_states_at_300_K_per_cm3": 1.5e+21, "conduction_bottom_at": "zone-boundary point k = (0, 0.5, 0)", "distance_to_the_next_conduction_band_eV": 0.04, "hole_mass_mₑ": 5.1, "hole_masses_by_direction_mₑ": {"at 23° from the normal to the bc plane": 2.8, "at 6° from [111]": 5.2, "at 12° from [01−1]": 29}, "hole_density_of_states_mass_mₑ": 6.9, "effective_density_of_valence_states_at_300_K_per_cm3": 4.5e+20, "valence_top_at": "near k = (0.07, 0.31, −0.21)", "distance_to_the_next_valence_band_eV": 0.08}, "structure": {"cell": {"a": 6.657, "b": 8.106, "c": 10.554, "alpha": 83.36, "beta": 77.17, "gamma": 70.43}, "sites": [["C", "2i", 0.0379, 0.3115, 0.2433], ["C", "2i", 0.1336, 0.1506, 0.1622], ["C", "2i", 0.1685, 0.1702, 0.0271], ["C", "2i", 0.1702, 0.4386, 0.2047], ["C", "2i", 0.1912, 0.9819, 0.2204], ["C", "2i", 0.1993, 0.5879, 0.7701], ["C", "2i", 0.1922, 0.6485, 0.5545], ["C", "2i", 0.2553, 0.0205, 0.9551], ["C", "2i", 0.2828, 0.8346, 0.1458], ["C", "2i", 0.3138, 0.8517, 0.0114], ["H", "2i", 0.0939, 0.5536, 0.2635], ["H", "2i", 0.1396, 0.2383, 0.429], ["H", "2i", 0.1314, 0.298, 0.9775], ["H", "2i", 0.1651, 0.9641, 0.3255], ["H", "2i", 0.181, 0.4792, 0.102], ["H", "2i", 0.3339, 0.374, 0.2238], ["H", "2i", 0.3319, 0.706, 0.1931], ["H", "2i", 0.3643, 0.188, 0.5856], ["H", "2i", 0.3809, 0.7386, 0.952], ["H", "2i", 0.4811, 0.4947, 0.6212], ["H", "2i", 0.5122, 0.1354, 0.4486], ["O", "2i", 0.2611, 0.1908, 0.7644], ["O", "2i", 0.2639, 0.5345, 0.8709], ["O", "2i", 0.2579, 0.6455, 0.4361], ["O", "2i", 0.3515, 0.9102, 0.7503], ["O", "2i", 0.3729, 0.2086, 0.4923], ["N", "2i", 0.0109, 0.2686, 0.3822], ["N", "2i", 0.2909, 0.0417, 0.8145], ["N", "2i", 0.3186, 0.5675, 0.6469]], "relaxed_in": "r²SCAN+rVV10", "starting_structure": "a measured one from the Crystallography Open Database"}, "ground_state": {"method": "r²SCAN+rVV10", "program": "dft", "energy_above_hull_meV_per_atom": 273, "magnetic_order": "none"}, "notes_on_the_results": {"notes": ["Electrons, whose edge lies at the zone-boundary point k = (0, 0.5, 0): 12.0 mₑ at 2° from [1−10], 99 at 10° from c and 240 at 26° from [110], with a harmonic mean of 30.7. Their density-of-states mass, with all bands and valleys, is 15.0 mₑ. At the edge's own wavevector, the next band lies 0.11 eV higher. Among the states within 0.1 eV of the edge, that vertical distance falls to about 0.04 eV.", "HSE06 puts the valence top at zone-boundary point k = (0, 0.5, 0.5), so the holes' masses may differ from these.", "The remaining notes are on the crystal's structure and ground state.", "Its volume ends 8% smaller than in the measured structure from which it began. The calculation leaves out thermal and zero-point expansion."], "on_the_method": {"known_error": "We have no test on crystals of molecules or on bands as narrow as its electrons' and holes', whose masses depend strongly on the functional, and whose real carriers often hop as small polarons."}}, "run_times": {"this_property": ["r²SCAN+rVV10 single point with band energies, 5 runs (58 atoms, 18 k-points): from 8 s (bands at 14 k-points) to 73 s (bands at 320 k-points) on 16 vCPUs, summing to 2.9 min.", "BoltzTraP2, band interpolation and Boltzmann transport (58 atoms, 7 bands, 343 irreducible k-points): 4 s on 4 vCPUs (Intel Xeon).", "Together these used 47 vCPU-minutes."]}}